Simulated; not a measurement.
{"formula": "Mg2SnSiAs4", "space_group": "I-4", "property": "point defect", "of": {"defect": "interstitial H"}, "method": {"name": "HSE06 supercell at one k-point, with the atoms held where r²SCAN+rVV10 left them after a search in PBEsol, and corrected for its size", "program": "VASP 6.6.1, with our DFT code for the band gap and the permittivities, and pydefect 0.10.1 for the correction", "known_error": "Hydrogen's levels were 0.09 eV from measured ones on average in eight semiconductors."}, "notes": ["Charges from +1 to −1 were calculated, in a supercell of 48 atoms whose images lie 11.0 Å apart. There, at one mean-value k-point, away from Γ, VASP relaxed ten defect structures with PBEsol, and then, with r²SCAN+rVV10, the best at each charge that the defect held. A relaxation stops, often at its first step in the second functional, once it is predicted to gain under 4 meV more in the first or 8 meV in the second, and that gain is counted. One that runs out of steps may have up to 50 meV left. The size correction (after Kumagai and Oba) uses a static permittivity of 11.3 to 11.8 by axis.", "Only its likeliest places were calculated, so a lower one may have been missed. Only the nearest neighbours are listed, so longer bonds may be left out.", "The remaining notes are on the crystal's structure and ground state.", "The gap in r²SCAN+rVV10 is typically 20 to 30% too narrow, by our tests."], "caution": "Some of these results are doubtful; see the notes after them.", "values": {"host_band_gap_eV": 1.89, "stable_charges": null, "transition_levels": [{"charges": "+1/-1", "above_valence_band_eV": null, "below_conduction_band_eV": null}]}, "structure": {"cell": {"a": 5.979, "c": 11.294}, "sites": [["Mg", "2a", 0, 0, 0], ["Mg", "2c", 0, 0.5, 0.25], ["Sn", "2b", 0, 0, 0.5], ["Si", "2d", 0, 0.5, 0.75], ["As", "8g", 0.2297, 0.268, 0.8665]], "relaxed_in": "r²SCAN+rVV10", "starting_structure": "a calculated one from the Open Quantum Materials Database"}, "ground_state": {"method": "r²SCAN+rVV10", "program": "our DFT code", "energy_above_hull_meV_per_atom": 3, "magnetic_order": "none"}, "notes_on_the_results": {"notes": ["VASP then ran HSE06 on three of the defect's structures and on the perfect cell, with the atoms held. Those are the states that were stable in r²SCAN or might become so, and the hybrid hasn't tested any other charge. The valence-band top is the perfect cell's highest level, moved by r²SCAN's step from its k-point to the true top, and the gap of 1.9 eV is HSE06's by our DFT code. These values leave out spin–orbit coupling, which narrows the ground state's gap by 0.06 eV.", "As the Fermi level rises through the gap, the defect's charge seems to go from +1 to −1. (+1/−1) isn't settled: at a charge of 0, the search for a trapped electron found only one that has at most a quarter of its orbital on any one atom, and whose depth this method can't give. Whatever that state's energy, the charges +1 and −1 cross 1.21 eV above the valence-band top and 0.68 eV below the conduction-band bottom, so the donor level is at least that deep. The charge of −1 may not be stable at all, since the state at a charge of 0 may lie lower.", "Counting from the valence-band top, the study from r²SCAN+rVV10's energies, in the same gap, has (+1/−1) unsettled at 1.09 eV.", "At a charge of +1, it has 1 As at 1.52 Å. At a charge of −1, it has 1 Si at 1.56 Å, and one Si atom has moved 0.8 Å towards it.", "These further numbers aren't settled. By HSE06's own states, at +1, 0 and −1, (+1/0) lies 0.10 eV inside the conduction band. The energy of an electron in a wide orbital depends on the cell. At its one k-point, the perfect crystal's lowest empty level lies 0.55 eV above the conduction-band bottom, and the electron gains up to 0.11 eV by exchange with itself."]}, "run_times": {"this_property": ["Our DFT code, r²SCAN single point, 2 runs (8 atoms): 8 s (4×4×4 k-mesh) and 13 s (200 k-points) on 4 vCPUs (AMD EPYC).", "Our DFT code, r²SCAN single point with band energies, 2 runs (8 atoms, 4×4×4 k-mesh): 10 s (bands at 18 k-points) and 19 s (bands at 62 k-points) on 4 vCPUs (AMD EPYC).", "Our DFT code, HSE06 single point with band energies (8 atoms, 4×4×4 k-mesh, bands at 3 k-points): 59 s on 16 vCPUs (AMD EPYC).", "Our DFT code, r²SCAN single point with band energies (8 atoms, 5×5×5 k-mesh, bands at 4 k-points): 9 s on 4 vCPUs (AMD EPYC).", "Our DFT code, r²SCAN DFPT Γ-point phonons, permittivity and Born charges with their ground state (8 atoms, 75 k-points, 7×7×7 k-mesh for the density and further k-points of its own for the field's response): 69 s on 16 vCPUs (AMD EPYC).", "pydefect, finite-size charge corrections, 18 runs: 2 to 3 s each on 4 vCPUs (AMD EPYC), summing to 38 s.", "Its runs, timed or not, include those on the perfect crystal, and the semilocal search for the defect's structures."]}}